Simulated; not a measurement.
{"formula": "BaMg3Ag2", "space_group": "P6/mmm", "property": "orbital make-up of the electronic states", "method": {"name": "r²SCAN, with Löwdin's projections of the states", "program": "our DFT code", "known_error": "In our tests on 61 crystals, our DFT code and VASP agreed within 0.05 eV on a centre and 1 point on a share nine times in ten, but another choice of orbitals often changes a share by 10 to 60% of itself, and typically moves a centre by 0.1 eV, or by 0.3 for an early metal's d and 0.7 for a metal's p."}, "notes": ["Our DFT code projects the states on free atoms' orbitals, made orthogonal by Löwdin's method, and our own script averages over energy, so counts and shares are approximate.", "A shell's centre is the mean energy of the middle 80% of its filled states, over all its element's atoms, and its marks are the means around their 10% and 90% points. Its count includes its share of the bonds, so a formally empty shell has one too.", "Energies are from the Fermi level, and states are counted down to −12 eV, or −17 for Ba 5p. A shell may have gaps between its marks, so its centre is a mean and needn't be a level. Weight in a distant band can pull a mark far out, and the centre too.", "Densities of states are of both spins, and are converged to about 5%, except beside narrow peaks and in dips. Those at the Fermi level are averaged over about 0.1 eV, so beside a steep edge they take in its tail.", "The empty d shell of Ba is projected on for the shares, and not for the counts.", "The d shell of Ba is wide enough to take in part of the neighbours' states, so its weight at the Fermi level can be too high.", "These states are calculated without spin–orbit coupling, which would split Ba 5p."], "caution": "Some of these results are doubtful; see the notes after them.", "structure": {"cell": {"a": 10.699, "c": 4.637}, "sites": [["Ba", "1a", 0, 0, 0], ["Ba", "2d", "1/3", "2/3", 0.5], ["Mg", "3f", 0.5, 0, 0], ["Mg", "6k", 0.3009, 0, 0.5], ["Ag", "6l", 0.1863, 0.3726, 0]], "relaxed_in": "r²SCAN", "starting_structure": "a calculated one from the Alexandria database"}, "values": {"filled_shells": {"Ba 5p": {"electrons_per_atom": 6.0, "centre_eV": -13.93, "lower_mark_eV": -14.3, "upper_mark_eV": -13.7}, "Ag 4d": {"electrons_per_atom": 9.9, "centre_eV": -5.16, "lower_mark_eV": -5.5, "upper_mark_eV": -4.8}}, "states_at_the_fermi_level_per_eV_per_atom": 0.52, "mean_states_per_eV_per_atom_in_ranges_from_the_fermi_level": {"−1.5 to 0 eV": 0.42, "−0.3 to 0 eV": 0.51, "0 to 0.3 eV": 0.54, "0 to 1.5 eV": 0.55}, "shares_at_the_fermi_level_percent": {"Ba 5d": 33, "Ag 4d": 2, "the rest": 65}, "states_at_the_fermi_level_per_eV_per_atom_of_its_element": {"Ba 5d": 1.03, "Ag 4d": 0.027}}, "ground_state": {"method": "r²SCAN", "program": "our DFT code", "energy_above_hull_meV_per_atom": 6, "magnetic_order": "none"}, "notes_on_the_results": {"notes": ["Within 1.5 eV of the Fermi level the density of states, per eV and atom and averaged over about 0.1 eV, is highest (0.74) at +1.15 eV. Within 1.5 eV of the Fermi level it is lowest (0.28) at −1.20 eV.", "The rest of the states lies in shells that aren't named, such as most elements' outer s, or in no orbital, as between the atoms. At the Fermi level it is so large that the named shells are a poor description. Most metals' empty p shells aren't projected on, so their neighbours' counts and shares take in part of that weight."]}, "run_times": {"this_property": ["Our DFT code, r²SCAN single point with density of states, 2 runs (18 atoms, 128 k-points, 686-point k-mesh for the density of states): 35 to 39 s each on 16 vCPUs (Intel Xeon).", "Of these, the runs added for the analysis of the shells (methods run: r²SCAN) used 9.3 vCPU-minutes.", "Of these, the runs added for the analysis of the Fermi level (methods run: r²SCAN) used 10 vCPU-minutes.", "A calculation may also rest on runs that weren't added for it."]}}